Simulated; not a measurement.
{"formula": "Ga4Sn", "space_group": "C2/m", "property": "orbital make-up of the electronic states", "method": {"name": "r²SCAN, with Löwdin's projections of the states", "program": "our DFT code", "known_error": "In our tests on 61 crystals, our DFT code and VASP agreed within 0.05 eV on a centre and 1 point on a share nine times in ten, but another choice of orbitals often changes a share by 10 to 60% of itself, and typically moves a centre by 0.1 eV, or by 0.3 for an early metal's d and 0.7 for a metal's p."}, "notes": ["Our DFT code projects the states on free atoms' orbitals, made orthogonal by Löwdin's method, and our own script averages over energy, so counts and shares are approximate.", "A shell's centre is the mean energy of the middle 80% of its filled states, over all its element's atoms, and its marks are the means around their 10% and 90% points. Its count includes its share of the bonds, so a formally empty shell has one too.", "Energies are from the Fermi level, and states are counted down to −17 eV. A shell may have gaps between its marks, so its centre is a mean and needn't be a level. Weight in a distant band can pull a mark far out, and the centre too.", "Densities of states are of both spins, and are converged to about 5%, except beside narrow peaks and in dips. Those at the Fermi level are averaged over about 0.1 eV, so beside a steep edge they take in its tail.", "The rest of the states lies in shells that aren't named, such as most elements' outer s, or in no orbital, as between the atoms.", "These states are calculated without spin–orbit coupling, which would split Sn 5p.", "The remaining notes are on the crystal's structure and ground state.", "r²SCAN puts grey tin, the reference for Sn, about 0.1 eV per atom too far below white tin, the metal (against the real difference in Mehl et al., arXiv:2010.07168). So a metal's formation energy can be about 0.1 eV too high for each Sn atom, as our fit to measured intermetallics also finds, with a wide scatter. That changes its energy above the hull only where elemental Sn is a competing phase."], "caution": "The crystal's structure or ground state is in some doubt; see the notes after the results.", "structure": {"cell": {"a": 7.741, "b": 4.255, "c": 6.589, "beta": 101.61}, "sites": [["Ga", "4i", 0.2892, 0, 0.6618], ["Ga", "4i", 0.3771, 0, 0.2824], ["Sn", "2a", 0, 0, 0]], "relaxed_in": "r²SCAN", "starting_structure": "a calculated one from the Alexandria database"}, "values": {"filled_shells": {"Ga 4s": {"electrons_per_atom": 1.1, "centre_eV": -6.3, "lower_mark_eV": -10.2, "upper_mark_eV": -1.9}, "Ga 4p": {"electrons_per_atom": 2.0, "centre_eV": -3.97, "lower_mark_eV": -9.0, "upper_mark_eV": -0.8}, "Sn 5s": {"electrons_per_atom": 1.6, "centre_eV": -6.24, "lower_mark_eV": -9.7, "upper_mark_eV": -1.4}, "Sn 5p": {"electrons_per_atom": 2.0, "centre_eV": -3.32, "lower_mark_eV": -8.2, "upper_mark_eV": -0.7}}, "states_at_the_fermi_level_per_eV_per_atom": 0.31, "mean_states_per_eV_per_atom_in_ranges_from_the_fermi_level": {"−1.5 to 0 eV": 0.36, "−0.3 to 0 eV": 0.3, "0 to 0.3 eV": 0.32, "0 to 1.5 eV": 0.4}, "shares_at_the_fermi_level_percent": {"Ga 4p": 54, "Sn 5p": 23, "Ga 4s": 16, "Sn 5s": 5, "the rest": 2}, "states_at_the_fermi_level_per_eV_per_atom_of_its_element": {"Ga 4s": 0.06, "Ga 4p": 0.21, "Sn 5s": 0.08, "Sn 5p": 0.35}}, "ground_state": {"method": "r²SCAN", "program": "our DFT code", "energy_above_hull_meV_per_atom": 107, "magnetic_order": "none"}, "notes_on_the_results": {"notes": ["Within 1.5 eV of the Fermi level the density of states, per eV and atom and averaged over about 0.1 eV, is highest (0.49) at +0.60 eV. Within 1.5 eV of the Fermi level it is lowest (0.29) at −0.05 eV.", "The remaining notes are on the crystal's structure and ground state.", "Started from a learned potential's guess instead, DFT relaxes the crystal into another form, with space group P-3m1 and 20.90 Å³ per atom, which is 24 meV per atom lower, and which the energy above the hull doesn't count."]}, "run_times": {"this_property": ["Our DFT code, r²SCAN single point with density of states (5 atoms, 600 k-points, 3,240-point k-mesh for the density of states): 30 s on 16 vCPUs (AMD EPYC)."]}}